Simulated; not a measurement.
{"material": "amorphous Sn₅₀Ga₂₉In₂₁ oxide", "family": "amorphous oxide semiconductors", "design": {"base": "Sn", "second": "In", "second_percent": 21, "third": "Ga", "third_percent": 29, "fourth": null, "fourth_percent": 0}, "nominal_atomic_percent": {"Ga": 10.55, "In": 7.64, "O": 63.64, "Sn": 18.18}, "method": "One cell of this glass, which learned potentials quenched from the melt and DFT then relaxed. One cell's values scatter about the glass's. Springs kept the hot anions from pairing. So fast a quench leaves more disorder than a real glass has, and the composition may really crystallise or unmix. VASP then calculated the cells in r²SCAN+rVV10 at one k-point, without spin. A cell counts as relaxed if no force is over 0.15 eV/Å. A learned potential proposes how the ions follow a strain or a field, and directions in which it slides are pinned. That can leave one cell's modulus a fifth too high. The moduli are Voigt's averages, an upper bound. Neighbours are counted within 1.32 times the cation's usual distance to its three nearest anions, and their means are over the cations. The mean bond length averages each kind of bond's median. The formation energy is from the elements' crystals and molecules, whose runs had their own cutoff and k-meshes, with no correction. The electrons' responses are plain r²SCAN's. ε∞ is from our DFT code, by perturbation theory on a 3×3×3 mesh, with the cells as VASP had relaxed them. The ions' part of κ is VASP's, with Born charges from a finite field at one k-point. The spectrum is VASP's, of independent electrons on a 3×3×3 mesh, with the empty bands raised by HSE06's shift. Tauc's line is fitted where α is 30,000 to 200,000 per cm, and no gap is given where it ends well below the cells' lowest transitions. The index is at 633 nm, from our DFT code's ε∞, with that spectrum's dispersion.", "check_against_measurements": {"summary": "Against measurements on dense films and bulk glasses of oxides and oxynitrides, this method's mean error, and its root-mean-square error in a change, were: density 1% low and 5% (45 cases); Young's modulus 18% low and 21% (29 cases); index 1% high and 3% (34 cases); dielectric constant κ 3% low and 37% (76 cases); Tauc gap 13% low and 23% (31 cases, and 1 with no value). Over amorphous materials of all sorts, they were 1% high and 2% for 50 bond lengths, and 1% high and 13% for 53 coordination numbers. No formation energy or thermal conductivity was compared. Those cases had ε∞ from VASP's finite field at one k-point, so the index and κ with our DFT code's ε∞ haven't been compared with measurements.", "properties": {"density": {"bar": "met", "least_change_taken_as_resolved": "12%"}, "Young's modulus": {"bar": "missed, with an error in a change of 21% (23% among films), against a bar of 11% and 64% for predicting no change", "least_change_taken_as_resolved": "26%"}, "refractive index": {"bar": "missed, with an error in a change of 4.1% among films, against a bar of 3.5% and 19% for predicting no change", "least_change_taken_as_resolved": "7%"}, "dielectric constant κ": {"bar": "missed, with an error in a change of 37% (45% among films), against a bar of 15% and 90% for predicting no change", "least_change_taken_as_resolved": "57%"}, "mean bond length": {"bar": "missed, with an error in a change of 2.7% among films, against a bar of 2% and 22% for predicting no change", "least_change_taken_as_resolved": "4%"}, "mean coordination number": {"bar": "missed, with an error in a change of 13% (15% among films), against a bar of 10% and 69% for predicting no change", "least_change_taken_as_resolved": "17%"}}}, "atoms_in_the_cell": {"Ga": 10, "In": 8, "O": 63, "Sn": 18}, "density_g_per_cm3": 6.508, "youngs_modulus_gpa": 139.733, "mean_coordination": 5.528, "mean_bond_length_angstrom": 2.054, "formation_energy_ev_per_atom": -1.831, "static_dielectric_constant": 14.948, "refractive_index": 2.129, "bulk_modulus_gpa": 123.431, "shear_modulus_gpa": 53.28, "electronic_dielectric_constant": 4.299, "hse06_gap_between_levels_at_gamma_ev": 2.316, "failures": [], "structure_from_the_learned_potential": {"cubic_cell_side_angstrom": 10.694, "positions_angstrom": {"Ga": [[6.809, 9.96, 9.846], [0.135, 3.708, 0.388], [0.971, 6.336, 0.769], [8.822, 1.658, 0.17], [2.021, 7.152, 7.027], [9.534, 7.075, 9.375], [7.867, 4.42, 9.601], [3.369, 0.107, 3.618], [0.764, 4.863, 8.393], [4.054, 2.797, 4.928]], "In": [[2.495, 10.162, 6.513], [9.505, 9.087, 1.29], [9.449, 9.945, 7.859], [8.199, 6.114, 1.674], [3.016, 4.873, 2.775], [4.405, 7.613, 4.779], [8.929, 0.348, 4.224], [4.939, 4.848, 10.681]], "O": [[4.744, 2.89, 1.133], [8.013, 8.004, 2.733], [1.574, 8.419, 5.612], [6.894, 9.838, 4.347], [0.141, 7.409, 1.995], [3.417, 6.288, 6.053], [7.54, 8.908, 8.473], [6.925, 1.124, 6.867], [9.924, 7.026, 4.514], [10.478, 4.154, 4.532], [6.212, 8.836, 0.42], [3.541, 9.648, 0.225], [8.46, 10.684, 10.235], [4.843, 1.288, 4.23], [4.0, 9.67, 5.033], [0.351, 6.309, 7.142], [8.18, 6.838, 6.36], [7.834, 2.556, 1.499], [5.188, 3.915, 3.788], [10.586, 1.854, 3.294], [7.134, 3.184, 8.396], [2.748, 8.583, 8.024], [5.601, 0.798, 9.683], [9.998, 4.058, 7.429], [4.324, 0.581, 7.122], [1.003, 10.54, 7.941], [2.512, 3.482, 4.244], [1.679, 2.656, 6.905], [9.22, 3.312, 10.04], [8.18, 6.016, 8.704], [2.3, 9.423, 2.748], [6.953, 5.004, 0.372], [8.277, 10.591, 2.177], [2.442, 5.662, 8.342], [6.301, 6.843, 4.33], [4.66, 3.31, 6.54], [7.809, 4.908, 3.333], [10.652, 1.816, 0.735], [0.556, 9.955, 0.457], [2.181, 7.538, 0.082], [10.548, 8.503, 8.916], [5.776, 8.461, 6.488], [2.04, 0.78, 4.843], [5.185, 6.313, 8.983], [8.738, 7.514, 0.251], [2.772, 1.2, 2.093], [4.88, 8.56, 2.843], [0.018, 5.744, 9.962], [8.085, 4.081, 5.808], [7.636, 2.13, 3.983], [1.664, 4.682, 1.219], [9.661, 1.335, 8.361], [4.439, 3.595, 9.06], [5.934, 5.547, 6.707], [9.778, 1.609, 5.732], [2.654, 6.918, 3.344], [2.507, 0.91, 9.719], [10.527, 9.841, 3.245], [5.463, 0.474, 1.856], [4.227, 6.05, 1.475], [9.018, 9.567, 5.802], [1.195, 3.442, 9.539], [9.784, 4.612, 1.682]], "Sn": [[4.188, 5.09, 7.6], [8.604, 2.549, 7.094], [0.901, 8.083, 3.761], [3.504, 8.045, 1.529], [6.667, 7.152, 7.811], [0.863, 2.464, 5.086], [9.7, 5.477, 5.915], [6.548, 4.957, 4.904], [5.412, 2.065, 8.068], [0.896, 0.5, 2.014], [9.097, 3.36, 3.095], [8.063, 8.04, 4.789], [1.018, 1.753, 8.565], [5.722, 10.424, 5.916], [1.835, 9.342, 9.666], [4.039, 0.967, 0.396], [6.115, 2.261, 2.575], [6.563, 9.471, 2.255]]}}, "structure_relaxed_by_dft": {"cubic_cell_side_angstrom": 10.669, "positions_angstrom": {"Ga": [[6.761, 9.914, 9.828], [0.161, 3.69, 0.404], [0.998, 6.313, 0.766], [8.809, 1.638, 0.169], [1.996, 7.138, 7.008], [9.524, 7.05, 9.325], [7.857, 4.407, 9.594], [3.394, 0.086, 3.59], [0.755, 4.849, 8.386], [4.013, 2.759, 4.92]], "In": [[2.482, 10.148, 6.485], [9.482, 9.077, 1.232], [9.407, 9.942, 7.873], [8.207, 6.108, 1.672], [3.05, 4.87, 2.776], [4.37, 7.582, 4.766], [8.915, 0.343, 4.222], [4.935, 4.84, 10.655]], "O": [[4.736, 2.901, 1.131], [8.004, 7.994, 2.723], [1.574, 8.4, 5.582], [6.884, 9.819, 4.344], [0.121, 7.388, 1.966], [3.378, 6.239, 6.024], [7.504, 8.879, 8.447], [6.92, 1.103, 6.862], [9.908, 7.002, 4.503], [10.435, 4.147, 4.54], [6.154, 8.784, 0.434], [3.546, 9.648, 0.194], [8.438, 10.625, 10.203], [4.857, 1.275, 4.216], [3.991, 9.641, 5.032], [0.299, 6.337, 7.167], [8.136, 6.809, 6.328], [7.81, 2.551, 1.493], [5.152, 3.91, 3.775], [10.559, 1.846, 3.297], [7.11, 3.166, 8.395], [2.749, 8.571, 7.993], [5.597, 0.795, 9.664], [9.983, 4.039, 7.409], [4.313, 0.58, 7.113], [0.992, 10.522, 7.908], [2.488, 3.491, 4.235], [1.696, 2.662, 6.888], [9.218, 3.306, 10.029], [8.16, 5.986, 8.656], [2.3, 9.403, 2.719], [6.942, 5.009, 0.383], [8.266, 10.579, 2.158], [2.426, 5.656, 8.328], [6.274, 6.837, 4.312], [4.656, 3.29, 6.518], [7.785, 4.9, 3.327], [10.638, 1.796, 0.744], [0.577, 9.94, 0.452], [2.197, 7.527, 0.066], [10.529, 8.507, 8.922], [5.735, 8.428, 6.492], [2.063, 0.804, 4.819], [5.152, 6.294, 8.97], [8.683, 7.499, 0.217], [2.78, 1.207, 2.078], [4.858, 8.586, 2.853], [0.013, 5.718, 9.954], [8.045, 4.071, 5.811], [7.619, 2.124, 3.988], [1.702, 4.658, 1.218], [9.63, 1.348, 8.374], [4.411, 3.569, 9.045], [5.895, 5.532, 6.691], [9.764, 1.595, 5.741], [2.641, 6.9, 3.323], [2.517, 0.923, 9.674], [10.502, 9.812, 3.242], [5.463, 0.479, 1.836], [4.245, 6.061, 1.467], [8.989, 9.541, 5.814], [1.219, 3.43, 9.527], [9.792, 4.604, 1.701]], "Sn": [[4.158, 5.06, 7.583], [8.574, 2.541, 7.083], [0.898, 8.053, 3.731], [3.547, 8.044, 1.484], [6.636, 7.119, 7.799], [0.858, 2.47, 5.076], [9.663, 5.468, 5.915], [6.516, 4.95, 4.889], [5.396, 2.057, 8.05], [0.909, 0.49, 2.028], [9.074, 3.352, 3.09], [8.053, 8.025, 4.773], [1.021, 1.756, 8.541], [5.712, 10.384, 5.916], [1.838, 9.325, 9.632], [4.026, 0.992, 0.386], [6.101, 2.26, 2.576], [6.558, 9.454, 2.252]]}}, "run_times": ["r²SCAN response to a field in our DFT code, 4 runs (99 atoms): 26 to 33 s each on one H100."]}